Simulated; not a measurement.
{"formula": "Sr3ZnCoO6", "space_group": "C2/c", "property": "refractive index and optical absorption", "method": {"name": "r²SCAN+U by independent particles, moved to HSE06's gap, without excitons, local fields, phonons or spin–orbit coupling", "program": "dft", "known_error": "We have no test on magnets, and in our tests on 54 other crystals with direct gaps over 1.2 eV, it missed the refractive index measured below the gap by 3% on average."}, "notes": ["In a magnet one shift for all transitions is crude, and those within an ion's own shell, which colour many such crystals, are missing.", "The onsets share the error of HSE06's gap. In our tests on 44 magnetic insulators of 3d metals, HSE06 missed the measured gap, mostly an edge of absorption, by 0.7 eV on average, and was usually too wide.", "Coordinates of k are in the reciprocal axes of the conventional cell.", "The remaining notes are on the crystal's structure and ground state.", "The crystal's structure is within 0.1 Å of space group R-3c.", "In our tests on oxides, the gap in r²SCAN with a U missed measured ones by 0.5 eV on average, and was about as often too wide as too narrow.", "r²SCAN+U can choose the wrong magnetic order, or give one to a crystal that really has none.", "With a U, an order of the d orbitals can distort a crystal far more than it really does."], "caution": "The crystal's structure or ground state is in some doubt; see the notes after the results.", "values": {"refractive_index_at_long_wavelengths": 2.12, "electronic_permittivity": 4.5, "refractive_index_at_589_nm": 2.23, "refractive_index_at_589_nm_by_polarisation": {"at 26° from c": 2.17, "along b": 2.2, "at 30° from a": 2.31}, "birefringence_at_long_wavelengths": 0.114, "birefringence_at_589_nm": 0.147, "abbe_number": 12, "onset_of_direct_absorption_at_1_per_μm_eV": 3.06, "onset_above_band_gap_eV": 0.19, "onset_of_direct_absorption_at_10_per_μm_eV": 3.52, "direct_absorption_at_589_nm_per_μm": 0, "efficiency_of_an_ideal_solar_cell_0.5_μm_thick_by_direct_absorption_percent": 3.8}, "structure": {"cell": {"a": 9.019, "b": 9.495, "c": 6.632, "beta": 93.65}, "sites": [["Sr", "4e", 0, 0.1143, 0.25], ["Sr", "8f", 0.1827, 0.4318, 0.3858], ["Zn", "4e", 0, 0.7476, 0.25], ["Co", "4c", 0.25, 0.25, 0], ["O", "8f", 0.0702, 0.3442, 0.0441], ["O", "8f", 0.1321, 0.0929, 0.9143], ["O", "8f", 0.2231, 0.3151, 0.7237]], "relaxed_in": "r²SCAN+U (U = 2.3 eV on Co)", "starting_structure": "a measured one from the Crystallography Open Database"}, "ground_state": {"method": "r²SCAN+U", "program": "dft", "energy_above_hull_meV_per_atom": 0, "magnetic_order": "antiferromagnetic", "kind_of_order_is_decided_in_this_method": false}, "notes_on_the_results": {"notes": ["Every transition is moved up by 1.23 eV, which makes the least direct gap 2.97 eV, as in HSE06. The band gap in HSE06 is 2.87 eV, and without phonons nothing is absorbed between the two.", "The transition across r²SCAN+U's least direct gap, at the zone-boundary point k = (0.5, 0.5, −0.5), is forbidden or nearly so: its Kane energy 2|p|²/m is under 0.01 eV. No transition at that point up to 3.0 eV higher has a mean Kane energy of 1 eV.", "Some polarisation reaches 1 per μm at 3.02 eV, and at 3.20 eV all of them do, a spread of 0.17 eV. The first polarisation lies at 30° from a and the last at 39° from c, 77° apart.", "Up to 10 eV, the mean ε₂, smoothed, has 5 peaks, of which the lowest in energy and the most prominent are 4.2 at 4.2 eV, 4.6 at 6.0 eV, 3.7 at 6.6 eV and 3.6 at 7.3 eV.", "Sunlight (AM1.5G) offers 2.6 mA/cm² above the band gap of 2.87 eV, of which a film 500 nm thick on a mirror, with no reflection at its front, absorbs 1.6 by direct transitions. With only the radiative loss of a perfect absorber with that gap, a film's efficiency would be 3.8%.", "The remaining notes are on the crystal's structure and ground state.", "The crystal's relaxation began in space group R-3c with 22 atoms in the primitive cell, and didn't keep that symmetry.", "One compound that might be among its lowest competing phases, Sr₅Co₄O₁₂ (from the Materials Project, space group P-3c1, with 126 atoms in its primitive cell), went uncalculated, so the energy above the hull may be too low.", "The magnetic order is undecided, since the lowest states are too close to rank with confidence."]}, "run_times": {"this_property": ["HSE06 single point with band energies (22 atoms, 30 k-points, bands at 3 k-points, spin-polarised): 12 min on 16 vCPUs (AMD EPYC).", "r²SCAN+U single point with independent-particle optics, 2 runs (22 atoms, 128 k-points, spin-polarised): 95 s (1 k-point for the optics, 71 empty bands) and 30 min (103 empty bands) on 16 vCPUs (AMD EPYC).", "Together these used 12 vCPU-hours."]}}